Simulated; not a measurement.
{"formula": "CaMg2Cl6·12H2O", "space_group": "R-3", "property": "Bader charges", "method": {"name": "r²SCAN+rVV10, with Bader's analysis of the density", "program": "our DFT code", "known_error": "In our tests on over 100 crystals, our DFT code's and VASP's mean charges of an element differed by 0.01 e in the median, and by about 0.3 e at most, in perchlorates, where our DFT code's match a calculation with all the electrons."}, "notes": ["A Bader charge is not an oxidation state: in a salt it's usually smaller, and in an alloy it also counts how the atoms share the space.", "Our own script averages the atoms' charges, and gives any maximum of the density on a bond between two like atoms of a non-metal or metalloid to those atoms.", "The remaining notes are on the crystal's structure and ground state.", "In a crystal of molecules, the gap in r²SCAN+rVV10 was typically 35 to 45% narrower than by G₀W₀ in our tests."], "values": {"mean_charges_e": {"Ca": 1.6, "Mg": 1.79, "O": -1.28, "H": 0.62, "Cl": -0.78}, "mean_basin_volumes_Å3": {"Ca": 13.2, "Mg": 4.5, "O": 18.0, "H": 2.2, "Cl": 33.1}}, "structure": {"cell": {"a": 9.974, "c": 17.177}, "sites": [["Ca", "3a", 0, 0, 0], ["Mg", "6c", 0, 0, 0.324], ["O", "18f", 0.0659, 0.1937, 0.3902], ["O", "18f", 0.0747, 0.1915, 0.7457], ["H", "18f", 0.0033, 0.7785, 0.5843], ["H", "18f", 0.0326, 0.1843, 0.7979], ["H", "18f", 0.0482, 0.5574, 0.4111], ["H", "18f", 0.0902, 0.8297, 0.4084], ["Cl", "18f", 0.0735, 0.8232, 0.0939]], "relaxed_in": "r²SCAN+rVV10", "starting_structure": "a measured one from the Crystallography Open Database"}, "ground_state": {"method": "r²SCAN+rVV10", "program": "our DFT code", "energy_above_hull_meV_per_atom": 5, "magnetic_order": "none"}, "run_times": {"this_property": ["Our DFT code, r²SCAN+rVV10 single point with Bader charges (45 atoms, 80 k-points): 15 s on 16 vCPUs (AMD EPYC)."]}}